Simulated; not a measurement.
{"formula": "LiTl3Cr2Cl9", "space_group": "P-3m1", "property": "refractive index and optical absorption", "method": {"name": "r²SCAN+U by independent particles, moved to HSE06's gap, without excitons, local fields, phonons or spin–orbit coupling", "program": "dft", "known_error": "We have no test on magnets, and in our tests on 54 other crystals with direct gaps over 1.2 eV, it missed the refractive index measured below the gap by 3% on average."}, "notes": ["In a magnet one shift for all transitions is crude, and those within an ion's own shell, which colour many such crystals, are missing. Its magnetic order, with its orbitals, has less symmetry than the given structure, and so adds to any difference between polarisations. Domains, or warmth, would average that part out. If p, d or f levels of Tl form a band edge, spin–orbit coupling mixes them, which can brighten a weak or forbidden transition, though not one that parity forbids, and can shrink the spread between polarisations.", "HSE06 can hold up moments and open a false gap in a compound that is really a metal, as many with one d electron or a mixed valence are.", "The onsets share the error of HSE06's gap. In our tests on 44 magnetic insulators of 3d metals, HSE06 missed the measured gap, mostly an edge of absorption, by 0.7 eV on average, and was usually too wide.", "The remaining notes are on the crystal's structure and ground state.", "In our tests on five chlorides and bromides, the gap in r²SCAN with a U was up to 1.5 eV too narrow.", "r²SCAN+U can choose the wrong magnetic order, or give one to a crystal that really has none."], "caution": "Some of these results are doubtful; see the notes after them.", "structure": {"cell": {"a": 6.964, "c": 8.548}, "sites": [["Li", "1a", 0, 0, 0], ["Tl", "1b", 0, 0, 0.5], ["Tl", "2d", "1/3", "2/3", 0.1489], ["Cr", "2d", "1/3", "2/3", 0.6682], ["Cl", "3f", 0.5, 0, 0.5], ["Cl", "6i", 0.1704, 0.8296, 0.8255]], "relaxed_in": "r²SCAN+U (U = 1 eV on Cr)", "starting_structure": "a calculated one from the Alexandria database"}, "values": {"refractive_index_at_long_wavelengths": 2.73, "electronic_permittivity": 7.45, "refractive_index_at_589_nm": 1.82, "refractive_index_at_589_nm_by_polarisation": {"across c": 1.87, "along c": 1.7}, "birefringence_at_long_wavelengths": 1.312, "birefringence_at_589_nm": 0.877, "abbe_number": null, "onset_of_direct_absorption_at_1_per_μm_eV": 0.58, "onset_above_band_gap_eV": 0.02, "onset_of_direct_absorption_at_10_per_μm_eV": 0.72, "direct_absorption_at_589_nm_per_μm": 1.7, "efficiency_of_an_ideal_solar_cell_0.5_μm_thick_by_direct_absorption_percent": 16.2}, "ground_state": {"method": "r²SCAN+U", "program": "dft", "energy_above_hull_meV_per_atom": 26, "magnetic_order": "ferromagnetic", "kind_of_order_is_decided_in_this_method": false}, "notes_on_the_results": {"notes": ["Every transition is moved up by 0.24 eV, which makes the least direct gap 0.57 eV, as in HSE06. That is also its band gap.", "The transition across r²SCAN+U's least direct gap, at L, is weak: its Kane energy 2|p|²/m is 0.57 eV, as a mean over polarisations (0.65 across c and 0.40 along c). No transition at that point up to 3.0 eV higher has a mean Kane energy of 1 eV.", "Some polarisation reaches 1 per μm at 0.57 eV, and at 0.74 eV all of them do, a spread of 0.18 eV. By axis, it is first reached at 0.58 eV across c and 0.59 eV along c.", "Up to 8 eV, the mean ε₂, smoothed by 0.1 eV, has peaks of 9.3 at 0.8 eV, 2.4 at 1.4 eV, 0.96 at 3.4 eV and 6.7 at 6.1 eV.", "Light of 589 nm lies above the direct gap, so the index there is the real part of a complex one, which we haven't tested and which can change fast with the wavelength. The mean index rises by 0.3626 from 656 to 486 nm, for an Abbe number of 2.3, which doesn't count, since the crystal absorbs at or near those wavelengths.", "Sunlight (AM1.5G) offers 63.9 mA/cm² above the band gap of 0.57 eV, of which a film 500 nm thick on a mirror, with no reflection at its front, absorbs 58.8. With only the radiative loss of a perfect absorber with that gap, a film's efficiency would be 16.2%.", "The order of its spins splits polarisations that the given structure makes alike, so the spread of the onsets is unsure, and the birefringence may owe something to that order.", "Where absorption is strong near so narrow a direct gap, a small error in that gap changes the index greatly, even at long wavelengths. So the index, the permittivity and any birefringence may be far off.", "The remaining notes are on the crystal's structure and ground state.", "The magnetic order is undecided, since the lowest states are too close to rank with confidence.", "In its magnetic order, a distortion strains the crystal by up to 0.8% and shifts atoms by up to 0.06 Å, which is averaged out in the structure that is given."]}, "run_times": {"this_property": ["HSE06 single point with band energies (15 atoms, 18 k-points, bands at 6 k-points, spin-polarised): 64 s on 16 vCPUs (Intel Xeon).", "PBEsol+U single point (15 atoms, 9 k-points, spin-polarised): 10 s on 4 vCPUs (Intel Xeon).", "HSE06 single point (15 atoms, 18 k-points, spin-polarised): 24 s on 16 vCPUs (Intel Xeon).", "r²SCAN+U single point with independent-particle optics (15 atoms, 120 k-points, 60-point k-mesh for the optics, 147 bands, k·p interpolation between the k-points, spin-polarised): 57 s on 16 vCPUs (Intel Xeon).", "r²SCAN+U single point with independent-particle optics (15 atoms, 120 k-points, 1 k-point for the optics, 29 empty bands, spin-polarised): 42 s on 16 vCPUs (Intel Xeon).", "Together these used 51 vCPU-minutes."]}}